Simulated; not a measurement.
{"fragment": "Ti(N(CH3)2)2", "formula": "TiC4H12N2", "face": "C54-TiSi₂(111)", "about": "Part of a network of reactions for the thermal atomic layer deposition of TiSi2 on itself. The slab was cut from the crystal at rev-vdW-DF2's lattice (a = 4.805, b = 8.267, c = 8.541 Å), and is 6.9 Å thick, with its lowest 42% of atoms held and Si outermost. In rev-vdW-DF2 it had the lowest surface energy of 26 endings of 9 low-index faces that aren't polar, each in its smallest cell, at chemical potentials midway between those of the film's equilibria with its two neighbouring solids. In rev-vdW-DF2's tests of this slab with Cl, CO and an adatom, a finer k-mesh than the energies' moved an energy of adsorption by up to 0.01 eV (1.1%), a wider cell (where the site was the same) by 0.006 eV (0.5%), and more held layers by 0.04 eV (3.5%), where the percentages are of those energies' mean size. The film is taken to be this form of the crystal, though it may grow in another, or be amorphous.", "method": "Plane-wave PAW DFT. rev-vdW-DF2 made the structures and vibrations, from starts that learned potentials proposed, and r²SCAN+rVV10, optB88-vdW and RPBE are single points on those structures. optB88-vdW is close kin to rev-vdW-DF2, so their agreement shows little, and RPBE has no dispersion, so it binds large fragments too weakly. A star marks what is adsorbed. Each fragment is alone in its cell on a clean face, where a film that grows is crowded and rough. Energies are electronic, with no zero-point energy unless they say so. The slab is Ti24Si48, with its lowest 30 atoms held, in a cell of 1.36 nm² by 25 Å, with a dipole correction. Its k-mesh is 2×2 shifted for structures and 3×3 for energies, which are extrapolated from a Gaussian smearing of 0.2 eV. Each energy had a search for lower electronic states. rev-vdW-DF2's also tested for a magnet, and the other methods have spin only where it found one. Free molecules and solids were relaxed in rev-vdW-DF2 too, in cells and meshes of their own, and each method has one cutoff for them and the slab. Atoms count as bonded within 1.22 times the sum of their covalent radii plus 0.1 Å, and hollows of different stacking aren't told apart. Wavenumbers are with the slab held still, so by the reduced mass the stretch of a bond to one of its atoms is too low, by up to about half where that atom is much the lighter.", "search": "The learned potential PET-MAD relaxed 112 starts, which were made by docking it at random sites. It then tried 96 changes to the lowest. Another learned potential relaxed 144 more starts. DFT relaxed 5 of the proposed structures.", "known_errors": ["Against 9 binding energies of H, O and small molecules on Ru, Rh and Ir, derived from measurements, the mean absolute error was 0.33 eV (29% of the mean size) in rev-vdW-DF2, 0.49 (43%) in r²SCAN+rVV10, 0.33 (29%) in optB88-vdW and 0.29 (25%) in RPBE. In rev-vdW-DF2, all of them were too strong. RPBE's error is mostly that of NH₃ and two alkanes, which it binds too weakly or not at all. In rev-vdW-DF2, 7 differences between them of over 0.2 eV (0.61 on average) were 25% off, and 100% had the right sign. So rev-vdW-DF2 missed our pass mark (0.2 eV and 25%, with differences under 50% off and 85% right in sign). Trends between faces are barely tested. No measured case had a halogen, a precursor or a large ligand, or was on Mo or a compound.", "In all 26 whole reactions that were checked against tabulated enthalpies (of metal halides, carbonyls and RuO₄), all four methods put the way from the gaseous precursor to the film too far uphill, by a mean 1.6 to 1.9 eV a molecule (47% to 57% of the mean size). Their spread doesn't show this error, and how it's shared among the steps is unknown.", "A random 75 early fragments were searched again, about three times as hard and from another seed. In rev-vdW-DF2 that found a state over 0.1 eV lower (3% of a mean formation energy) in 6 of them, by at most 0.8 eV. The larger ones among them had had about 50 to 65 starts on PET-MAD, where later ones have 112."], "formation_energy_eV": {"reaction": "Ti(solid) + 4 CH4(g) + 2 NH3(g) → Ti(N(CH3)2)2* + 5 H2(g)", "rev-vdW-DF2": 1.28, "r²SCAN+rVV10": 1.65, "optB88-vdW": 1.1, "RPBE": 3.23, "range": "2.13 eV, 117% of their mean size (0.55 eV without RPBE)", "signs": "agree"}, "in_rev-vdW-DF2": {"bonded": "Ti to 4 Si and 2 Ti; N to 1 Si (×2)", "bonds_to_the_slab_Å": {"Ti1–Si(s)": [2.55, 2.61, 2.62, 2.67], "Ti1–Ti(s)": [2.69, 3.11], "N6–Si(s)": [1.9], "N15–Si(s)": [1.87]}, "own_bonds_Å": {"Ti1–N6": 2.21, "C2–N6": 1.48, "N6–C7": 1.48, "Ti1–N15": 2.29, "C11–N15": 1.47, "N15–C16": 1.47}, "bader_charge_e": -0.24, "bader_charges_e": {"Ti1": 1.23, "C2": 0.3, "N6": -1.37, "C7": 0.3, "C11": 0.31, "N15": -1.37, "C16": 0.3}, "work_function_eV": {"clean": 4.68, "with_it": 3.68}, "d_band_centre_of_the_bonded_atoms_when_clean_eV": 1.08, "largest_move_of_a_slab_atom_Å": 0.37, "poses_and_their_eV_above_it_on_the_structures_mesh": [["Ti to 4 Si and 2 Ti; N to 1 Si (×2)", 0.0], ["Ti to 4 Si and 2 Ti; N to 1 Si", 0.05], ["Ti to 4 Si and 1 Ti; N to 1 Si", 0.08], ["Ti to 4 Si and 2 Ti; N to 1 Si", 0.12]], "structure_Å": "Ti1 0.00 0.00 0.71; C2 -0.93 2.18 2.82; H3 -0.23 2.82 2.25; H4 -1.74 2.81 3.21; H5 -0.39 1.74 3.67; N6 -1.46 1.11 1.95; C7 -2.45 0.31 2.69; H8 -2.00 -0.10 3.61; H9 -2.82 -0.52 2.08; H10 -3.32 0.93 2.98; C11 -0.15 -2.51 2.83; H12 0.35 -3.41 3.24; H13 -0.53 -1.91 3.68; H14 -1.00 -2.83 2.22; N15 0.78 -1.71 2.02; C16 1.93 -1.27 2.82; H17 1.60 -0.64 3.66; H18 2.48 -2.14 3.24; H19 2.63 -0.70 2.20; Ti(s) -0.39 0.37 -1.92; Ti(s) 2.56 -0.43 -1.00; Si(s) -1.18 -1.90 -0.63; Si(s) 1.44 1.84 -0.46; Si(s) 1.11 -2.25 0.26; Si(s) -2.01 1.69 0.22"}, "run_times": ["a search for a fragment's poses with the learned potential PET-MAD (91 atoms): 650 s on 16 vCPUs (AMD EPYC).", "relaxations with a learned potential, and not DFT (91 atoms): 18 s on one shared H100.", "rev-vdW-DF2 relaxation of a slab, 6 runs (72 to 91 atoms): 25 to 362 s each on 16 vCPUs (AMD EPYC).", "rev-vdW-DF2 single point on a slab, with a search for lower electronic states, 4 runs (72 to 91 atoms): 14 to 364 s each on 16 vCPUs (AMD EPYC).", "r²SCAN+rVV10 single point on a slab, with a search for lower electronic states, 2 runs (72 to 91 atoms): 85 to 154 s each on 16 vCPUs (AMD EPYC).", "optB88-vdW single point on a slab, with a search for lower electronic states, 2 runs (72 to 91 atoms): 27 to 62 s each on 16 vCPUs (AMD EPYC).", "RPBE single point on a slab, with a search for lower electronic states, 2 runs (72 to 91 atoms): 19 to 48 s each on 16 vCPUs (AMD EPYC).", "rev-vdW-DF2 force constants of an adsorbate by finite differences in the DFT code, 4 runs (91 atoms): 409 to 550 s each on 16 vCPUs (AMD EPYC)."]}